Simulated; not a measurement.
{"formula": "Ba(AsF6)F", "space_group": "P-1", "property": "point defect", "of": {"defect": "As vacancy"}, "method": {"name": "r²SCAN supercell at one k-point, searched from several starting structures in PBEsol, corrected for its size, and set against HSE06's band edges", "program": "VASP 6.6.1, with our DFT code for the band edges and the permittivity, and pydefect 0.10.1 for the correction"}, "notes": ["Charges from +3 to −5 were calculated, in a supercell of 90 atoms whose images lie 10.9 Å apart. There, at one mean-value k-point, away from Γ, VASP relaxed 64 defect structures with PBEsol, and then, with r²SCAN, the best at each charge that the defect held. A relaxation stops, often at its first step in the second functional, once it is predicted to gain under 4 meV more in the first or 8 meV in the second, and that gain is counted. One that runs out of steps may have up to 50 meV left. The size correction (after Kumagai and Oba) uses a static permittivity of 6.8 to 8.1 by axis.", "Only the nearest neighbours are listed, so longer bonds may be left out.", "The remaining notes are on the crystal's structure and ground state.", "The gap of a halide in r²SCAN is typically 25 to 35% too narrow, by our tests."], "caution": "Some of these results are doubtful; see the notes after them.", "structure": {"cell": {"a": 4.75, "b": 7.469, "c": 7.633, "alpha": 106.83, "beta": 102.17, "gamma": 90.23}, "sites": [["Ba", "2i", 0.1691, 0.3368, 0.2783], ["As", "2i", 0.3543, 0.1872, 0.7902], ["F", "2i", 0.0882, 0.0642, 0.846], ["F", "2i", 0.1305, 0.1816, 0.5783], ["F", "2i", 0.212, 0.3956, 0.9007], ["F", "2i", 0.2851, 0.5809, 0.5994], ["F", "2i", 0.3776, 0.6884, 0.2565], ["F", "2i", 0.4258, 0.7995, 0.9905], ["F", "2i", 0.4899, 0.977, 0.6895]], "relaxed_in": "r²SCAN", "starting_structure": "a guess, made by putting other elements into another crystal's structure, and relaxing or resizing it with learned potentials"}, "values": {"stable_charges": null, "transition_levels": null, "formation_energy_with_fermi_level_at_valence_band_top_eV": null, "formation_energy_with_fermi_level_in_mid_gap_eV": null}, "ground_state": {"method": "r²SCAN", "program": "our DFT code", "energy_above_hull_meV_per_atom": 0, "magnetic_order": "none"}, "notes_on_the_results": {"notes": ["The band edges are HSE06's, by our DFT code, 6.4 eV apart. Aligned by the mean electrostatic potential, HSE06's valence-band top lies 0.99 eV below r²SCAN's, and its conduction-band bottom 0.62 eV above r²SCAN's, whose gap is 4.77 eV with the supercell's settings. Unless it is said below, a deep level stays put while those edges move, so its depth changes by that edge's shift.", "The defect's levels aren't settled, since at a charge of +3, −1, −3 and −5 a run didn't finish or didn't settle.", "The study goes on without counting those runs of the defect, so none of the numbers below is settled. That leaves no calculated state at a charge of +3, though one there may be stable. It may lie far lower, so any formation energy below may be far too high, and any charge beyond those that were calculated is a guess. As the Fermi level rises through the gap, the defect's charge goes from +2 to 0, then −1, then −2, then −3, then −4, then −5. (+2/0) lies 0.57 eV above the valence-band top and 5.82 eV below the conduction-band bottom. It takes more than one electron at once (negative U), and there the charge +1 lies 1.45 eV higher. (0/−1) lies 1.75 eV above the valence-band top and 4.64 eV below the conduction-band bottom. (−1/−2) lies 2.84 eV above the valence-band top and 3.55 eV below the conduction-band bottom. (−2/−3) lies 3.85 eV above the valence-band top and 2.54 eV below the conduction-band bottom. (−3/−4) lies 3.87 eV above the valence-band top and 2.52 eV below the conduction-band bottom. (−4/−5) lies 4.73 eV above the valence-band top and 1.65 eV below the conduction-band bottom.", "At a charge of −5, one F atom nearby moves 1.1 Å away from the site, and then has 2 Ba at 2.45 to 2.61 Å and 4 F at 2.58 to 2.79 Å, while 5 other F atoms move 0.8 to 0.9 Å away from the site. At a charge of −4, with one unpaired electron and 97% of the atoms' spin on two F, one F atom nearby moves 1.0 Å away from the site, and then has 2 Ba at 2.45 to 2.57 Å and 4 F at 2.60 to 2.81 Å, while 6 other F atoms move 0.5 to 0.9 Å. At a charge of −3, one F atom nearby moves 1.0 Å towards the site, and then has 2 F at 1.68 to 1.73 Å, while 6 other F atoms move 0.6 to 0.9 Å. At a charge of −2, with one unpaired electron and 98% of the atoms' spin on two F, one F atom nearby moves 2.2 Å, and then has 1 F at 1.68 Å. At a charge of −1, one F atom nearby moves 2.4 Å, and then has 1 F at 1.65 Å, while one other F atom moves 1.9 Å, and 4 atoms have between them formed 2 F–F bonds of 1.64 Å.", "Formation energy, not settled: 4.58 eV with the Fermi level in mid-gap (5.24 eV at the valence-band top and −8.52 eV at the conduction-band bottom), under the conditions of growth that favour the defect most, with a chemical potential, counted from the element at 0 K, of −9.11 eV for As, in equilibrium with F₂ gas at 1000 K and 1 bar and solid BaF₂ from the Materials Project. Under the conditions that favour it least, it costs 8.21 eV more. Where the energy is below zero, the defect would form until it had moved the Fermi level.", "At a charge of −1 the defect can capture an electron from the conduction-band bottom, which frees 3.55 eV. Its luminescence isn't settled, since the run at a charge of −2 with the atoms held didn't finish.", "At a charge of +3, +1, 0, −1, −2, −3 and −5 at least one starting structure didn't settle, or rearranged the whole cell, and is left out. At a charge of −3 or above, the vacancy's holes can bond the anions around it in many ways. So further starting structures brought those anions together, or moved one towards the empty site. The most promising new structures, if any, were also relaxed in r²SCAN, and count where it finds them clearly lower. A still lower one isn't ruled out. At a charge of −5 the correction for the cell's size is 6.7 eV. It takes the charge as a point, and hasn't been tested here at so high a charge, so what rests on that state is less sure than usual. (+2/0) lies inside r²SCAN's own valence band, and is in the gap only if it really stays put while that edge moves to HSE06's."], "on_the_method": {"known_error": "This sort of defect wasn't checked systematically, but donors' levels deeper than 0.1 eV were 0.4 eV from measured ones on average, and anion vacancies' 0.6 eV; formation energies were 0.5 eV off for Schottky and Frenkel pairs, nearly all in halides, and a like calculation of neutral oxygen vacancies was 0.8 eV off."}}, "run_times": {"this_property": ["Our DFT code, r²SCAN single point (18 atoms, 45 k-points): 18 s on 4 vCPUs (AMD EPYC).", "Our DFT code, HSE06 single point with band energies (18 atoms, 24 k-points, bands at 3 k-points): 83 s on 16 vCPUs (AMD EPYC).", "Our DFT code, r²SCAN single point with band energies (18 atoms, 72 k-points, bands at 4 k-points): 8 s on 16 vCPUs (AMD EPYC).", "Our DFT code, r²SCAN DFPT Γ-point phonons, permittivity and Born charges with their ground state (18 atoms, 45 k-points, further k-points of its own for the field's response): 59 s on 16 vCPUs (AMD EPYC).", "pydefect, finite-size charge corrections, 35 runs: 2 to 3 s each on 4 vCPUs, summing to 73 s.", "Its runs, timed or not, include those on the perfect crystal, and any on an element, but not those behind its hull of competing phases."]}}